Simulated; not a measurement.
{"material": "amorphous SiO₂/largely crystalline HfO₂ with an oxide layer of 50% Ge and 50% Mo", "family": "dipole layers between amorphous silica and largely crystalline hafnia", "design": {"dopant": "Mo", "codopant": "Ge", "share": 50}, "added_cations_1e14_per_cm2": {"Ge": 3.63, "Mo": 3.63}, "method": "Learned potentials made this structure. NEP89 quenched the two films, and PET-MAD relaxed them, and then, with every mass set to 25 u, melted the middle of the stack at 5000 K, held it at 3200 K for 4.5 ps, cooled it to 1400 K in 9 ps and then to 100 K, and relaxed it. r²SCAN at 500 eV (PAW, Γ point, dipole correction) then relaxed it for up to 12 steps, towards 0.12 eV/Å. Atoms tagged 0 stayed where the potentials put them, and those tagged 2 moved as one body. The undoped stacks' and crystalline oxides' values were calculated beforehand in the DFT code, with the same PAW files. A threshold shift is the vacuum step of a blank, which is the same stack with a layer of HfO₂, less this stack's.", "check_against_measurements": "This method missed its check: for six elements, differences between mean shifts were 0.32 V off, where 0.25 was allowed and predicting no change gives 0.44. That supports a large change's direction, and not its size. The other quantities are unchecked. No measured shift was compared for Ge. No measured shift was compared for Mo.", "limits": "There is no silicon channel, gate metal or fixed charge, and the layer was put at the interface by hand. The potentials have no explicit long-range electrostatics. PET-MAD's energies favour large dipoles more than r²SCAN's do, so it probably exaggerates differences between layers. The slab's free faces can set its gap. The melt's height is fixed by an assumed volume for each oxide, which the added thickness mostly repeats.", "note": "This is one small glass. Its step scatters from glass to glass by 0.6 to 1.2 V, depending on the layer, so only the mean of many is a prediction. A state's shares are as the DFT code divides it among the atoms, and another division would give other shares.", "zero_of_the_shifts": "The blank only adds HfO₂ to HfO₂, which should shift nothing, yet its vacuum step lies 0.26 ± 0.05 V from that of the stack with no layer, for an unknown cause. So the zero of these shifts is unsure by about that much, and those from the blank were mostly more negative than the measured ones.", "threshold_shift_of_all_cells_V": {"mean": -0.362, "standard_error": 0.067, "cells": 127, "mean_from_the_stack_with_no_layer": -0.097}, "r2SCAN": {"vacuum_step_hafnia_less_silica_eV": -1.1, "slab_gap_eV": 1.808, "highest_filled_state_shares": {"Si": 0.0, "O": 0.95, "Hf": 0.05, "Ge": 0.0, "Mo": 0.0}, "lowest_empty_state_shares": {"Si": 0.01, "O": 0.39, "Hf": 0.02, "Ge": 0.01, "Mo": 0.57}, "threshold_shift_V": -0.373, "largest_force_left_eV_per_angstrom": 0.046, "dopants": {"Ge": {"effective_coordination_number": 4.14, "oxygen_bond_angstrom": 1.762, "share_of_its_oxygens_on_Si": 0.0, "share_of_its_oxygens_on_Hf": 0.62}, "Mo": {"effective_coordination_number": 3.97, "oxygen_bond_angstrom": 1.791, "share_of_its_oxygens_on_Si": 0.11, "share_of_its_oxygens_on_Hf": 0.63}}, "Si_O_Si_bridges": 47, "oxygens_on_one_Si": 2, "O_O_bonds": 0}, "structure_from_the_learned_potentials": {"cell_angstrom": [10.5, 10.5, 30.0], "elements": "Si Si O O O O O Si O O Si O O O Si O O O Si O O Si Si O O O O Si O O O O Si O Si O Si O Si O O O O O Si O Si Si Si O O Si Si O O O O O O Si O O O O O Si O Si Si O Si O O O O Hf O Hf Hf Hf O O O O O O Hf Hf Hf O O O Hf Hf Hf O O O O O Hf O O O O Hf Hf O O Hf O Hf O O O Hf Hf O O O Hf Hf O O Hf O Hf Hf O Hf O Hf O O O O O O O O O O O O O Ge O O Mo Ge O O Mo O O O O O O Ge O O O O Ge O O O Mo Mo O O", "tags": "0001110101000000110010010001101100011110110111111000000001011011000101102221221221121121121221121121222211112222121212121211112221221111111122221111111111111111111111111111", "positions_angstrom": [[7.484, 8.54, 6.238], [7.099, 0.85, 6.227], [1.597, 6.34, 5.896], [5.671, 0.384, 11.929], [5.632, 4.357, 12.178], [8.372, 10.444, 11.476], [4.735, 9.194, 8.905], [1.487, 7.872, 11.111], [6.748, 2.186, 5.361], [0.417, 0.583, 10.921], [2.865, 2.581, 6.363], [6.34, 3.605, 7.471], [8.898, 7.745, 6.285], [1.711, 3.65, 5.927], [1.023, 4.974, 6.538], [5.766, 0.5, 7.127], [3.006, 4.863, 12.422], [8.22, 4.682, 11.998], [5.43, 6.338, 6.002], [4.28, 2.982, 5.723], [7.154, 2.398, 11.103], [6.027, 9.98, 8.377], [9.657, 0.68, 8.057], [9.954, 5.042, 10.089], [5.428, 6.012, 7.617], [2.886, 7.628, 7.853], [1.308, 4.886, 8.14], [4.126, 3.856, 11.861], [1.532, 6.504, 10.246], [9.919, 5.189, 6.346], [6.697, 0.333, 9.549], [9.973, 2.882, 11.475], [6.574, 5.019, 8.254], [10.076, 2.051, 8.852], [5.82, 3.424, 5.93], [1.696, 2.782, 10.179], [7.0, 0.774, 11.064], [3.921, 2.38, 12.508], [1.8, 5.709, 13.069], [6.456, 7.503, 5.572], [3.705, 1.101, 10.269], [1.65, 4.635, 18.504], [7.07, 8.876, 7.787], [1.874, 7.279, 12.592], [6.927, 4.006, 11.264], [6.668, 4.72, 9.826], [9.774, 4.473, 11.596], [4.123, 0.895, 11.861], [9.761, 9.964, 10.723], [3.097, 2.569, 7.963], [2.08, 8.963, 5.767], [1.762, 10.338, 6.597], [2.645, 7.499, 6.248], [8.332, 1.097, 7.247], [2.472, 10.2, 8.041], [7.482, 9.965, 5.427], [10.321, 6.966, 8.297], [2.543, 8.795, 10.29], [4.007, 6.961, 5.559], [0.546, 5.83, 9.204], [1.382, 0.472, 16.349], [2.395, 1.121, 5.843], [9.453, 9.967, 9.123], [4.041, 3.698, 10.229], [0.201, 0.15, 6.927], [9.241, 6.435, 7.175], [7.943, 5.784, 7.867], [0.276, 2.081, 10.34], [3.154, 8.936, 8.775], [10.499, 8.58, 11.194], [3.16, 2.496, 9.572], [5.884, 4.93, 5.274], [5.632, 4.219, 22.709], [5.634, 7.72, 22.703], [8.159, 0.726, 22.903], [3.144, 1.304, 17.25], [8.156, 7.724, 22.9], [4.375, 0.719, 24.286], [6.102, 9.429, 18.029], [9.625, 4.222, 24.298], [2.905, 7.716, 22.893], [8.609, 1.175, 15.923], [1.984, 2.452, 21.026], [0.385, 0.732, 22.705], [2.02, 8.71, 15.009], [9.807, 2.25, 20.754], [4.377, 4.217, 24.292], [5.367, 3.876, 17.805], [5.836, 6.462, 19.691], [5.665, 2.471, 24.666], [5.714, 4.686, 15.868], [0.381, 4.22, 22.715], [9.625, 7.723, 24.287], [9.007, 4.024, 20.886], [10.008, 0.477, 17.185], [3.226, 2.465, 24.721], [1.843, 9.644, 21.034], [7.426, 7.856, 19.1], [0.417, 9.474, 24.649], [8.156, 9.615, 17.422], [1.794, 9.47, 23.182], [0.383, 7.718, 22.705], [2.909, 0.723, 22.896], [3.226, 9.467, 24.707], [10.381, 8.84, 16.856], [8.064, 0.849, 20.415], [2.844, 4.008, 20.098], [7.52, 6.387, 14.538], [8.476, 5.978, 24.72], [9.629, 0.724, 24.29], [5.636, 0.73, 22.707], [1.79, 2.47, 23.195], [9.844, 5.954, 20.897], [5.665, 9.471, 24.654], [4.612, 4.871, 19.793], [7.041, 5.972, 23.192], [0.843, 0.859, 20.482], [8.157, 4.223, 22.912], [4.902, 8.3, 19.512], [3.227, 5.972, 24.718], [3.059, 9.219, 19.439], [7.044, 9.474, 23.19], [2.016, 0.53, 18.882], [4.68, 6.79, 14.321], [8.63, 7.602, 20.81], [7.372, 2.702, 21.011], [4.374, 7.717, 24.282], [1.789, 5.967, 23.194], [8.478, 9.473, 24.718], [0.8, 6.287, 19.38], [0.416, 5.974, 24.666], [7.041, 2.474, 23.197], [4.129, 10.128, 17.86], [10.218, 2.402, 17.647], [7.92, 9.487, 21.182], [3.747, 5.277, 17.05], [3.643, 2.831, 18.588], [10.192, 7.04, 14.636], [7.259, 6.054, 21.058], [9.735, 0.247, 19.28], [8.478, 2.472, 24.726], [5.665, 5.971, 24.658], [0.417, 2.469, 24.669], [2.906, 4.219, 22.909], [2.119, 3.19, 16.3], [8.99, 6.042, 15.434], [6.545, 5.399, 18.275], [1.968, 5.682, 20.883], [2.204, 0.021, 14.407], [9.013, 3.623, 17.447], [9.956, 7.903, 19.27], [0.339, 5.101, 12.651], [2.153, 4.894, 16.505], [6.651, 0.492, 19.124], [0.975, 6.41, 16.942], [5.797, 7.635, 16.741], [3.182, 10.39, 12.76], [6.538, 2.021, 14.333], [3.443, 1.038, 15.152], [8.908, 8.132, 17.853], [2.014, 5.528, 14.721], [5.13, 2.117, 16.778], [9.22, 4.55, 18.924], [6.155, 10.344, 16.09], [0.781, 7.789, 15.804], [7.343, 2.978, 17.361], [0.846, 0.811, 13.816], [8.637, 6.647, 17.025], [6.781, 1.495, 15.904], [5.879, 6.411, 15.439], [2.137, 7.678, 18.895], [9.414, 4.397, 15.864]]}, "structure_after_r2SCAN": {"cell_angstrom": [10.5, 10.5, 30.0], "elements": "Si Si O O O O O Si O O Si O O O Si O O O Si O O Si Si O O O O Si O O O O Si O Si O Si O Si O O O O O Si O Si Si Si O O Si Si O O O O O O Si O O O O O Si O Si Si O Si O O O O Hf O Hf Hf Hf O O O O O O Hf Hf Hf O O O Hf Hf Hf O O O O O Hf O O O O Hf Hf O O Hf O Hf O O O Hf Hf O O O Hf Hf O O Hf O Hf Hf O Hf O Hf O O O O O O O O O O O O O Ge O O Mo Ge O O Mo O O O O O O Ge O O O O Ge O O O Mo Mo O O", "tags": "0001110101000000110010010001101100011110110111111000000001011011000101102221221221121121121221121121222211112222121212121211112221221111111122221111111111111111111111111111", "positions_angstrom": [[7.484, 8.54, 6.238], [7.099, 0.85, 6.227], [1.597, 6.34, 5.896], [5.685, 0.469, 11.959], [5.625, 4.511, 12.122], [8.362, 10.504, 11.476], [4.735, 9.194, 8.905], [1.451, 7.936, 11.058], [6.748, 2.186, 5.361], [0.403, 0.6, 10.905], [2.865, 2.581, 6.363], [6.34, 3.605, 7.471], [8.898, 7.745, 6.285], [1.711, 3.65, 5.927], [1.023, 4.974, 6.538], [5.766, 0.5, 7.127], [3.002, 4.983, 12.423], [8.23, 4.717, 12.0], [5.43, 6.338, 6.002], [4.28, 2.982, 5.723], [7.136, 2.456, 11.079], [6.027, 9.98, 8.377], [9.657, 0.68, 8.057], [9.962, 5.05, 10.08], [5.428, 6.012, 7.617], [2.886, 7.628, 7.853], [1.308, 4.886, 8.14], [4.125, 4.005, 11.813], [1.526, 6.542, 10.235], [9.919, 5.189, 6.346], [6.682, 0.34, 9.557], [10.0, 2.919, 11.483], [6.574, 5.019, 8.254], [10.076, 2.051, 8.852], [5.82, 3.424, 5.93], [1.704, 2.795, 10.184], [6.993, 0.83, 11.056], [3.965, 2.527, 12.449], [1.783, 5.861, 12.995], [6.456, 7.503, 5.572], [3.784, 1.206, 10.244], [1.572, 5.185, 18.399], [7.07, 8.876, 7.787], [1.877, 7.416, 12.535], [6.928, 4.066, 11.265], [6.682, 4.749, 9.818], [9.781, 4.508, 11.594], [4.16, 1.031, 11.843], [9.732, 9.998, 10.714], [3.097, 2.569, 7.963], [2.08, 8.963, 5.767], [1.762, 10.338, 6.597], [2.645, 7.499, 6.248], [8.332, 1.097, 7.247], [2.472, 10.2, 8.041], [7.482, 9.965, 5.427], [10.321, 6.966, 8.297], [2.522, 8.85, 10.271], [4.007, 6.961, 5.559], [0.551, 5.838, 9.199], [1.337, 0.964, 16.189], [2.395, 1.121, 5.843], [9.425, 9.978, 9.119], [3.993, 3.837, 10.184], [0.201, 0.15, 6.927], [9.241, 6.435, 7.175], [7.943, 5.784, 7.867], [0.28, 2.104, 10.338], [3.154, 8.936, 8.775], [10.454, 8.602, 11.154], [3.172, 2.573, 9.564], [5.884, 4.93, 5.274], [5.667, 4.845, 22.447], [5.669, 8.346, 22.44], [8.194, 1.352, 22.641], [3.125, 1.93, 17.043], [8.191, 8.35, 22.638], [4.41, 1.345, 24.024], [6.072, 10.04, 17.756], [9.66, 4.848, 24.036], [2.94, 8.342, 22.631], [8.529, 1.788, 15.687], [1.98, 3.062, 20.794], [0.42, 1.358, 22.443], [2.045, 9.119, 14.921], [9.8, 2.88, 20.472], [4.412, 4.843, 24.03], [5.306, 4.526, 17.583], [5.806, 7.092, 19.469], [5.7, 3.097, 24.404], [5.593, 5.375, 15.623], [0.416, 4.846, 22.453], [9.66, 8.348, 24.025], [9.0, 4.652, 20.627], [9.921, 1.031, 16.943], [3.261, 3.091, 24.459], [1.843, 10.26, 20.778], [7.388, 8.475, 18.828], [0.452, 10.1, 24.387], [8.119, 10.215, 17.153], [1.828, 10.096, 22.92], [0.418, 8.344, 22.442], [2.944, 1.348, 22.634], [3.261, 10.093, 24.445], [10.272, 9.367, 16.533], [8.053, 1.47, 20.152], [2.869, 4.633, 19.951], [7.479, 6.924, 14.182], [8.51, 6.603, 24.458], [9.664, 1.349, 24.028], [5.671, 1.356, 22.445], [1.824, 3.096, 22.933], [9.856, 6.58, 20.65], [5.7, 10.096, 24.392], [4.625, 5.493, 19.615], [7.076, 6.598, 22.929], [0.833, 1.482, 20.239], [8.192, 4.849, 22.65], [4.874, 8.921, 19.243], [3.262, 6.598, 24.456], [3.048, 9.855, 19.179], [7.079, 10.1, 22.928], [2.023, 1.181, 18.668], [4.662, 7.407, 13.954], [8.62, 8.224, 20.536], [7.373, 3.325, 20.754], [4.409, 8.343, 24.019], [1.824, 6.593, 22.932], [8.513, 10.099, 24.456], [0.816, 6.929, 19.173], [0.45, 6.6, 24.404], [7.076, 3.099, 22.935], [4.123, 10.759, 17.622], [10.083, 2.954, 17.432], [7.901, 10.104, 20.907], [3.648, 5.841, 16.917], [3.638, 3.457, 18.42], [10.194, 7.505, 14.389], [7.275, 6.676, 20.791], [9.722, 0.823, 19.042], [8.512, 3.098, 24.463], [5.7, 6.597, 24.396], [0.452, 3.095, 24.407], [2.94, 4.844, 22.647], [2.005, 3.676, 16.231], [8.909, 6.576, 15.135], [6.448, 6.087, 17.996], [2.02, 6.364, 20.664], [2.158, 0.438, 14.329], [8.928, 4.216, 17.208], [9.906, 8.469, 18.957], [0.331, 5.208, 12.623], [2.059, 5.381, 16.432], [6.657, 1.105, 18.847], [0.863, 6.907, 16.789], [5.744, 8.304, 16.381], [3.164, 10.6, 12.735], [6.511, 2.627, 14.062], [3.378, 1.551, 14.975], [8.826, 8.688, 17.558], [1.966, 5.874, 14.639], [5.046, 2.793, 16.499], [9.122, 5.164, 18.664], [6.099, 11.0, 15.85], [0.721, 8.252, 15.606], [7.25, 3.622, 17.102], [0.79, 1.132, 13.644], [8.479, 7.245, 16.682], [6.715, 2.146, 15.653], [5.838, 7.057, 15.102], [2.105, 8.336, 18.598], [9.336, 4.95, 15.62]]}, "run_times": ["melt and quench of 2 cells with the learned potential PET-MAD, 64 runs (172 atoms): 2,213 to 8,244 s each on 4 vCPUs (AMD EPYC, Intel Xeon).", "r²SCAN relaxation, 128 runs (172 atoms): 115 to 1,035 s each on 16 vCPUs (AMD EPYC, Intel Xeon).", "HSE06 single point, 4 runs (172 atoms): 483 to 725 s each on 16 vCPUs (AMD EPYC, Intel Xeon)."]}